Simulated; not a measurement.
{"formula": "SrCoP2O7", "space_group": "P2_1/c", "property": "magnetic ground state among collinear orders", "method": {"name": "r²SCAN+U (U = 2.3 eV on Co)", "program": "dft", "known_error": "On oxides and halides with a U in our tests, it told rightly whether a magnet has a net moment or is an antiferromagnet in 158 of 184, missed measured ordered moments by 0.3 μB on average, and gave an order to 10 of 11 that really have none. Its competing phases and elements may have used one too. Put on one zero, their energies agreed within 0.13 meV per atom in nine of ten, but about one magnetic run in fifty ended in another state."}, "notes": ["The moments are spins alone, and a site's is that within a sphere whose radius is about 0.4 of its atom's shortest bond.", "In our tests on oxides, the gap in r²SCAN with a U missed measured ones by 0.5 eV on average, and was about as often too wide as too narrow."], "caution": "Some of these results are doubtful; see the notes after them.", "structure": {"cell": {"a": 5.337, "b": 8.243, "c": 13.774, "beta": 112.68}, "sites": [["Sr", "4e", 0.0082, 0.1609, 0.2219], ["Co", "4e", 0.2829, 0.6493, 0.6048], ["P", "4e", 0.3344, 0.1996, 0.0193], ["P", "4e", 0.4176, 0.0352, 0.6655], ["O", "4e", 0.1139, 0.1846, 0.9095], ["O", "4e", 0.1935, 0.0601, 0.7053], ["O", "4e", 0.2688, 0.0986, 0.1], ["O", "4e", 0.3198, 0.1135, 0.55], ["O", "4e", 0.3179, 0.6191, 0.7655], ["O", "4e", 0.3775, 0.6668, 0.4733], ["O", "4e", 0.4784, 0.6413, 0.1525]], "relaxed_in": "r²SCAN+U (U = 2.3 eV on Co)", "starting_structure": "a measured one from the Crystallography Open Database"}, "values": {"magnetic_order": "antiferromagnetic", "kind_of_order_is_decided_in_this_method": false, "net_moment_μB_per_formula_unit": 0.0, "site_moments_μB": {"Co": [2.59, -2.59]}, "list_of_orders": [{"order": "the ground state's order (spins opposed in all of the Co–Co pairs at 4.10 Å, all at 4.99 Å and all at 5.59 Å)", "energy_meV_per_magnetic_atom": -0.8}, {"order": "spins opposed in all of the Co–Co pairs at 4.10 Å, none at 4.99 Å and all at 5.59 Å", "energy_meV_per_magnetic_atom": -0.7}, {"order": "spins opposed in none of the Co–Co pairs at 4.10 Å, all at 4.99 Å and all at 5.59 Å", "energy_meV_per_magnetic_atom": -0.6}, {"order": "spins opposed in none of the Co–Co pairs at 4.10 Å, none at 4.99 Å and all at 5.59 Å", "energy_meV_per_magnetic_atom": -0.6}, {"order": "parallel spins", "energy_meV_per_magnetic_atom": 0}]}, "ground_state": {"method": "r²SCAN+U", "program": "dft", "energy_above_hull_meV_per_atom": 0}, "notes_on_the_results": {"notes": ["By their coarse meshes of k-points, the list's energies can be several meV off.", "The lowest orders that were compared lie within 1 meV per magnetic atom of each other, so in this method the crystal would order only below about 10 K, if at all, unless other pairs of spins couple more strongly.", "The magnetic order is undecided, since the lowest states are too close to rank with confidence. One of them has a net moment of 1.5 μB per formula unit, and the values are for another. Spins are opposed in all of the Co–Co pairs at 4.10 Å and in all at 4.99 Å. The spins form alternating (001) layers, 2.7 to 3.7 Å apart.", "This is the lowest state found from 14 collinear starts. The list's distances and energies, per Co, are from rougher runs with fewer k-points, on the structure relaxed from parallel spins. With the full k-points, and relaxed only where that promised a gain, this state lies 0.8 meV per Co below parallel spins. Relaxing this order promised next to no gain, so its structure is the one to which the parallel start relaxed. In the rougher runs, an opposed order at −0.1 meV per Co has a gap in r²SCAN+U that is 0.06 eV wider than parallel spins'. The list leaves out further states, from −0.5 up.", "The electrons with a U may settle in several states, and this is the lowest that a search found in this cell."]}}